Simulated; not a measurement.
{"material": "amorphous Ta₂O₅", "defect": "interstitial N", "method": "These results are calculated by density functional theory, in the hybrid HSE06 unless a key names another functional. The film is modelled by 6 periodic cells, with no surface, which were chosen from 8 for a low energy and a wide gap. First the learned potential PET-MAD-S 1.6 quenched them from the melt at about 70 K/ps, with springs to keep hot anions from pairing. r²SCAN then aged each by keeping whichever of over 100 local disturbances lowered it, and r²SCAN+rVV10 relaxed it to zero stress. Plain r²SCAN then relaxed its atoms once more. Each site is a random hollow of a cell. The film only relaxes about the defect, and isn't melted or annealed with it, so an impurity that was there during growth may be bonded otherwise. The search can move the defect by a bond or more, and to another place at each charge. Our plane-wave PAW DFT code relaxed each charge at fixed volume and spin, first in r²SCAN (500 eV) from distorted starts and from the neighbouring charges' structures, and then in HSE06 (450 eV) from the best of those, at Γ. Spin–orbit coupling and zero-point motion are left out. Charged cells have Kumagai and Oba's correction, and vertical levels that of Gake et al., both in our own code, with the film's dielectric constants from perturbation theory in r²SCAN, at Γ in one to three of its cells.", "known_error": "In our tests, mostly on vacancies, H and main-group guests in oxides and nitrides, a site's thermodynamic level in HSE06 moved by 0.05 eV in VASP at the same structures (root mean square), by 0.2 in a cell four times as large, and by 0.2 with 60% more starts, which moved a mean of six sites by 0.1. Most hardly moved, and a few by 1 eV or more. Those starts moved HSE06's vertical levels by 0.4 eV, and formation energies in both HSE06 and r²SCAN by 0.2, apart from two sites in Si₃N₄. Where we compared them, HSE06's gaps of such cells lay from about 1.5 eV under measured ones (SiO₂ and AlN) to about 1 over (Nb₂O₅), so whether a level near an edge is in a real film's gap isn't settled.", "check_against_measurements": "In HSE06, eleven vertical levels in amorphous oxides were 0.9 eV from measured absorption, photoemission and detrapping energies (root mean square), which misses our bar of 0.6, though an absorption also has the attraction that these leave out. The error in a change was 1.2 eV, against 2.1 for predicting none. HSE06's thermodynamic levels in two silicate glasses failed against redox potentials in melts: under 80% of pairs were in order, and changes were worse than predicting none. A melt compensates each charge and these cells don't, and the errors follow the defect's charge, by about 1 eV for each unit.", "definitions": "A level is the Fermi level at which two relaxed charges are equal in energy, whatever barrier lies between them. A vertical level keeps the atoms of its first charge, and has no attraction between electron and hole. Each method's edges are its own highest filled and lowest empty levels of the same cell with nothing added. They can be tail states, and they and the film's own traps can lie on the miscoordinated atoms that a fast quench leaves. U is the level at which a charge gains an electron less that at which it loses one. It is given only at sites where every carrier is on or beside the defect, so its mean needn't be the difference of the mean levels. A carrier counts as spread if under about half of it lies in a sphere of 15 atoms' volume. So small a cell can't hold a shallow, hydrogen-like state. A state with no unpaired electron is spin-restricted. Each method has its own state of each charge, which is the lowest that it found, except that one with a spread carrier has to be 0.7 eV lower to count, and one with a carrier trapped elsewhere 0.5 eV. Charges that weren't tried can be lower, as the film itself can trap further carriers. A bond is any contact within 0.45 Å of the covalent radii's sum that no third atom bridges at over 80°. Formation energies have the Fermi level at the method's own valence edge, and exchange atoms with N₂ molecules. They leave out what the glass itself gained, where undoing the defect shows a gain.", "charges_tried": ["+1", "0", "−1", "−2", "−3"], "sites": 6, "levels": [{"charges": "+1/0", "above_valence_edge_in_hse06_ev": {"mean": 2.46, "standard_deviation": 0.4, "sites": 6}, "below_conduction_edge_in_hse06_ev": {"mean": 2.42, "standard_deviation": 0.41, "sites": 6}, "above_valence_edge_by_site_in_hse06_ev": [2.07, 2.29, 2.52, 2.38, 2.29, 3.21], "above_valence_edge_in_r2scan_ev": {"mean": 1.65, "standard_deviation": 0.37, "sites": 6}}, {"charges": "0/−1", "above_valence_edge_in_hse06_ev": {"mean": 3.09, "standard_deviation": 0.26, "sites": 6}, "below_conduction_edge_in_hse06_ev": {"mean": 1.79, "standard_deviation": 0.28, "sites": 6}, "above_valence_edge_by_site_in_hse06_ev": [3.05, 2.85, 3.08, 2.99, 2.97, 3.59], "above_valence_edge_in_r2scan_ev": {"mean": 2.24, "standard_deviation": 0.28, "sites": 6}, "notes_on_hse06": ["At 1 of the 6 sites neither charge is the lowest anywhere in the gap."]}, {"charges": "−1/−2", "above_valence_edge_in_hse06_ev": {"mean": 3.35, "standard_deviation": 0.14, "sites": 6}, "below_conduction_edge_in_hse06_ev": {"mean": 1.53, "standard_deviation": 0.14, "sites": 6}, "above_valence_edge_by_site_in_hse06_ev": [3.47, 3.09, 3.4, 3.44, 3.31, 3.41], "above_valence_edge_in_r2scan_ev": {"mean": 2.41, "standard_deviation": 0.14, "sites": 6}, "notes_on_hse06": ["At 5 of the 6 sites neither charge is the lowest anywhere in the gap."]}, {"charges": "−2/−3", "above_valence_edge_in_hse06_ev": {"mean": 2.43, "standard_deviation": 0.25, "sites": 6}, "below_conduction_edge_in_hse06_ev": {"mean": 2.46, "standard_deviation": 0.18, "sites": 6}, "above_valence_edge_by_site_in_hse06_ev": [2.57, 2.19, 2.09, 2.78, 2.52, 2.42], "above_valence_edge_in_r2scan_ev": {"mean": 1.72, "standard_deviation": 0.25, "sites": 6}}, {"charges": "0/−2", "above_valence_edge_in_hse06_ev": {"mean": 3.22, "standard_deviation": 0.17, "sites": 6}, "below_conduction_edge_in_hse06_ev": {"mean": 1.66, "standard_deviation": 0.19, "sites": 6}, "above_valence_edge_by_site_in_hse06_ev": [3.26, 2.97, 3.24, 3.21, 3.14, 3.5], "above_valence_edge_in_r2scan_ev": {"mean": 2.33, "standard_deviation": 0.18, "sites": 6}, "notes_on_hse06": ["At 1 of the 6 sites neither charge is the lowest anywhere in the gap."]}, {"charges": "−1/−3", "above_valence_edge_in_hse06_ev": {"mean": 2.89, "standard_deviation": 0.17, "sites": 6}, "below_conduction_edge_in_hse06_ev": {"mean": 1.99, "standard_deviation": 0.12, "sites": 6}, "above_valence_edge_by_site_in_hse06_ev": [3.02, 2.64, 2.74, 3.11, 2.92, 2.92], "above_valence_edge_in_r2scan_ev": {"mean": 2.07, "standard_deviation": 0.19, "sites": 6}}, {"charges": "0/−3", "above_valence_edge_in_hse06_ev": {"mean": 2.96, "standard_deviation": 0.16, "sites": 6}, "below_conduction_edge_in_hse06_ev": {"mean": 1.93, "standard_deviation": 0.14, "sites": 6}, "above_valence_edge_by_site_in_hse06_ev": [3.03, 2.71, 2.86, 3.07, 2.94, 3.14], "above_valence_edge_in_r2scan_ev": {"mean": 2.12, "standard_deviation": 0.16, "sites": 6}}, {"charges": "+1/−3", "above_valence_edge_in_hse06_ev": {"mean": 2.83, "standard_deviation": 0.18, "sites": 6}, "below_conduction_edge_in_hse06_ev": {"mean": 2.05, "standard_deviation": 0.18, "sites": 6}, "above_valence_edge_by_site_in_hse06_ev": [2.79, 2.61, 2.77, 2.89, 2.78, 3.16], "above_valence_edge_in_r2scan_ev": {"mean": 2.0, "standard_deviation": 0.17, "sites": 6}}], "vertical_levels": [{"from_charge": "+1", "to_charge": "0", "above_valence_edge_in_hse06_ev": {"mean": 4.3, "standard_deviation": 0.32, "sites": 5}, "below_conduction_edge_in_hse06_ev": {"mean": 0.59, "standard_deviation": 0.34, "sites": 5}, "above_valence_edge_by_site_in_hse06_ev": [4.42, null, 4.34, 4.34, 3.76, 4.63], "notes_on_hse06": ["At 1 of the 6 sites there is no value, as a carrier lay away from the defect, the orbital nearest the gap wasn't the defect's, the changed state wasn't found on it, or a calculation failed. The mean leaves such sites out."]}, {"from_charge": "0", "to_charge": "+1", "above_valence_edge_in_hse06_ev": {"mean": 0.63, "standard_deviation": 0.28, "sites": 6}, "below_conduction_edge_in_hse06_ev": {"mean": 4.26, "standard_deviation": 0.25, "sites": 6}, "above_valence_edge_by_site_in_hse06_ev": [0.52, 0.44, 0.52, 0.82, 0.37, 1.1]}, {"from_charge": "0", "to_charge": "−1", "above_valence_edge_in_hse06_ev": {"mean": 4.42, "standard_deviation": 0.17, "sites": 5}, "below_conduction_edge_in_hse06_ev": {"mean": 0.47, "standard_deviation": 0.15, "sites": 5}, "above_valence_edge_by_site_in_hse06_ev": [4.51, 4.12, 4.42, 4.56, 4.48, null], "notes_on_hse06": ["At 1 of the 6 sites there is no value, as a carrier lay away from the defect, the orbital nearest the gap wasn't the defect's, the changed state wasn't found on it, or a calculation failed. The mean leaves such sites out."]}, {"from_charge": "−1", "to_charge": "0", "above_valence_edge_in_hse06_ev": {"mean": 1.16, "standard_deviation": 0.42, "sites": 6}, "below_conduction_edge_in_hse06_ev": {"mean": 3.73, "standard_deviation": 0.48, "sites": 6}, "above_valence_edge_by_site_in_hse06_ev": [1.18, 0.75, 1.72, 0.69, 1.57, 1.02]}, {"from_charge": "−2", "to_charge": "−1", "above_valence_edge_in_hse06_ev": {"mean": 0.67, "standard_deviation": 0.23, "sites": 6}, "below_conduction_edge_in_hse06_ev": {"mean": 4.22, "standard_deviation": 0.26, "sites": 6}, "above_valence_edge_by_site_in_hse06_ev": [0.56, 0.41, 0.92, 0.62, 0.5, 0.98]}, {"from_charge": "−2", "to_charge": "−3", "above_valence_edge_in_hse06_ev": {"mean": 4.05, "standard_deviation": 0.31, "sites": 6}, "below_conduction_edge_in_hse06_ev": {"mean": 0.83, "standard_deviation": 0.25, "sites": 6}, "above_valence_edge_by_site_in_hse06_ev": [4.23, 3.63, 3.94, 4.54, 4.06, 3.9]}, {"from_charge": "−3", "to_charge": "−2", "above_valence_edge_in_hse06_ev": {"mean": 1.01, "standard_deviation": 0.19, "sites": 6}, "below_conduction_edge_in_hse06_ev": {"mean": 3.87, "standard_deviation": 0.12, "sites": 6}, "above_valence_edge_by_site_in_hse06_ev": [1.0, 0.98, 0.73, 1.32, 0.95, 1.11]}], "u_by_charge_in_hse06_ev": {"0": {"mean": 0.63, "standard_deviation": 0.2, "sites": 6}, "−1": {"mean": 0.26, "standard_deviation": 0.23, "sites": 6}, "−2": {"mean": -0.93, "standard_deviation": 0.22, "sites": 6}}, "states_in_hse06": [{"charge": "+1", "sites_by_where_its_carriers_lie": {"on or beside the defect": 6}, "sites_where_it_is_the_lowest_of_the_charges_tried_somewhere_in_the_gap": 6, "sites_by_unpaired_electrons": {"0": 4, "2": 2}, "sites_by_element_with_most_spin": {"N": 2}, "sites_with_a_new_bond_between_anions": {"N–O": 6}, "spin_on_the_added_N_where_the_state_has_unpaired_electrons": {"mean": 1.41, "standard_deviation": 0.22, "sites": 2}, "bonds_of_the_added_N": {"Ta": {"mean_number": 1.3, "mean_length_angstrom": 2.24}, "O": {"mean_number": 1.0, "mean_length_angstrom": 1.22}}, "formation_energy_in_hse06_ev": {"mean": 1.03, "standard_deviation": 0.56, "sites": 6}, "formation_energy_in_r2scan_ev": {"mean": 1.67, "standard_deviation": 0.53, "sites": 6}}, {"charge": "0", "sites_by_where_its_carriers_lie": {"on or beside the defect": 6}, "sites_where_it_is_the_lowest_of_the_charges_tried_somewhere_in_the_gap": 5, "sites_by_unpaired_electrons": {"1": 6}, "sites_by_element_with_most_spin": {"N": 6}, "sites_with_a_new_bond_between_anions": {"N–O": 6}, "spin_on_the_added_N_where_the_state_has_unpaired_electrons": {"mean": 0.6, "standard_deviation": 0.08, "sites": 6}, "bonds_of_the_added_N": {"Ta": {"mean_number": 2.0, "mean_length_angstrom": 2.13}, "O": {"mean_number": 1.0, "mean_length_angstrom": 1.31}}, "formation_energy_in_hse06_ev": {"mean": 3.5, "standard_deviation": 0.2, "sites": 6}, "formation_energy_in_r2scan_ev": {"mean": 3.32, "standard_deviation": 0.21, "sites": 6}}, {"charge": "−1", "sites_by_where_its_carriers_lie": {"on or beside the defect": 6}, "sites_where_it_is_the_lowest_of_the_charges_tried_somewhere_in_the_gap": 1, "sites_by_unpaired_electrons": {"0": 6}, "sites_with_a_new_bond_between_anions": {"N–O": 6}, "bonds_of_the_added_N": {"Ta": {"mean_number": 2.2, "mean_length_angstrom": 2.04}, "O": {"mean_number": 1.0, "mean_length_angstrom": 1.44}}, "formation_energy_in_hse06_ev": {"mean": 6.59, "standard_deviation": 0.14, "sites": 6}, "formation_energy_in_r2scan_ev": {"mean": 5.56, "standard_deviation": 0.14, "sites": 6}}, {"charge": "−2", "sites_by_where_its_carriers_lie": {"on or beside the defect": 6}, "sites_where_it_is_the_lowest_of_the_charges_tried_somewhere_in_the_gap": 0, "sites_by_unpaired_electrons": {"1": 6}, "sites_by_element_with_most_spin": {"N": 6}, "spin_on_the_added_N_where_the_state_has_unpaired_electrons": {"mean": 0.82, "standard_deviation": 0.04, "sites": 6}, "bonds_of_the_added_N": {"Ta": {"mean_number": 2.7, "mean_length_angstrom": 2.13}}, "formation_energy_in_hse06_ev": {"mean": 9.94, "standard_deviation": 0.18, "sites": 6}, "formation_energy_in_r2scan_ev": {"mean": 7.97, "standard_deviation": 0.18, "sites": 6}}, {"charge": "−3", "sites_where_it_is_the_lowest_of_the_charges_tried_somewhere_in_the_gap": 6, "sites_by_unpaired_electrons": {"0": 6}, "bonds_of_the_added_N": {"Ta": {"mean_number": 2.8, "mean_length_angstrom": 2.02}}, "formation_energy_in_hse06_ev": {"mean": 12.37, "standard_deviation": 0.34, "sites": 6}, "formation_energy_in_r2scan_ev": {"mean": 9.69, "standard_deviation": 0.33, "sites": 6}}], "film": {"cells": 6, "atoms_in_a_cell": {"O": 75, "Ta": 30}, "atoms_of_all_its_cells_by_number_of_bonds_in_r2scan": {"O": {"2": 305, "3": 144, "4": 1}, "Ta": {"4": 2, "5": 50, "6": 109, "7": 18, "8": 1}}, "density_in_r2scan_rvv10_g_per_cm3": 7.66, "static_dielectric_constant_in_r2scan": 22.49, "electronic_dielectric_constant_in_r2scan": 4.44, "gap_in_hse06_ev": 4.88, "gap_in_r2scan_ev": 3.78, "cells_found_to_trap_one_hole_stably_with_nothing_added_in_hse06": "6 of 6", "level_of_that_hole_above_valence_edge_in_hse06_ev": {"mean": 1.01, "standard_deviation": 0.08, "sites": 6}, "cells_found_to_trap_one_electron_stably_with_nothing_added_in_hse06": "6 of 6", "level_of_that_electron_above_valence_edge_in_hse06_ev": {"mean": 4.6, "standard_deviation": 0.14, "sites": 6}}, "run_times": ["a batch of r²SCAN relaxations in our DFT code, 204 runs (105 to 106 atoms): 13 to 1,261 s each on 16 vCPUs (AMD EPYC, Intel Xeon).", "a batch of HSE06 relaxations in our DFT code, 49 runs (2 to 106 atoms): 13 to 558 s each on 16 vCPUs (AMD EPYC, Intel Xeon).", "a batch of HSE06 single points in our DFT code, 6 runs (106 atoms): 348 to 663 s each on 16 vCPUs (AMD EPYC, Intel Xeon)."]}